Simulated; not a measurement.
{"formula": "Ba3RhSn3", "space_group": "C2/m", "property": "orbital make-up of the electronic states", "method": {"name": "r²SCAN, with Löwdin's projections of the states", "program": "our DFT code", "known_error": "In our tests on 61 crystals, our DFT code and VASP agreed within 0.05 eV on a centre and 1 point on a share nine times in ten, but another choice of orbitals often changes a share by 10 to 60% of itself, and typically moves a centre by 0.1 eV, or by 0.3 for an early metal's d and 0.7 for a metal's p."}, "notes": ["Our DFT code projects the states on free atoms' orbitals, made orthogonal by Löwdin's method, and our own script averages over energy, so counts and shares are approximate.", "A shell's centre is the mean energy of the middle 80% of its filled states, over all its element's atoms, and its marks are the means around their 10% and 90% points. Its count includes its share of the bonds, so a formally empty shell has one too.", "Energies are from the Fermi level, and states are counted down to −12 eV, or −17 for Ba 5p, Sn 5s and Sn 5p. A shell may have gaps between its marks, so its centre is a mean and needn't be a level. Weight in a distant band can pull a mark far out, and the centre too.", "Densities of states are of both spins, and are converged to about 5%, except beside narrow peaks and in dips. Those at the Fermi level are averaged over about 0.1 eV, so beside a steep edge they take in its tail.", "The rest of the states lies in shells that aren't named, such as most elements' outer s, or in no orbital, as between the atoms. Most metals' empty p shells aren't projected on, so their neighbours' counts and shares take in part of that weight.", "The empty d shell of Ba is projected on for the shares, and not for the counts.", "The d shell of Ba is wide enough to take in part of the neighbours' states, so its weight at the Fermi level can be too high.", "These states are calculated without spin–orbit coupling, which would split Ba 5p and Sn 5p."], "structure": {"cell": {"a": 12.507, "b": 4.973, "c": 16.336, "beta": 109.46}, "sites": [["Ba", "4i", 0.009, 0, 0.3882], ["Ba", "4i", 0.1003, 0, 0.918], ["Ba", "4i", 0.2436, 0, 0.2336], ["Rh", "4i", 0.2639, 0, 0.6053], ["Sn", "4i", 0.3101, 0, 0.4567], ["Sn", "4i", 0.3948, 0, 0.922], ["Sn", "4i", 0.4488, 0, 0.7538]], "relaxed_in": "r²SCAN", "starting_structure": "a calculated one from the Alexandria database"}, "values": {"filled_shells": {"Ba 5p": {"electrons_per_atom": 6.0, "centre_eV": -13.98, "lower_mark_eV": -14.3, "upper_mark_eV": -13.8}, "Rh 4d": {"electrons_per_atom": 8.6, "centre_eV": -1.95, "lower_mark_eV": -3.1, "upper_mark_eV": -0.8}, "Sn 5s": {"electrons_per_atom": 1.6, "centre_eV": -7.06, "lower_mark_eV": -8.3, "upper_mark_eV": -4.3}, "Sn 5p": {"electrons_per_atom": 3.4, "centre_eV": -1.79, "lower_mark_eV": -4.9, "upper_mark_eV": -0.5}}, "states_at_the_fermi_level_per_eV_per_atom": 0.42, "mean_states_per_eV_per_atom_in_ranges_from_the_fermi_level": {"−1.5 to 0 eV": 0.78, "−0.3 to 0 eV": 0.45, "0 to 0.3 eV": 0.53, "0 to 1.5 eV": 0.66}, "shares_at_the_fermi_level_percent": {"Sn 5p": 39, "Ba 5d": 34, "Rh 4d": 19, "Sn 5s": 2, "the rest": 7}, "states_at_the_fermi_level_per_eV_per_atom_of_its_element": {"Ba 5d": 0.33, "Rh 4d": 0.56, "Sn 5s": 0.02, "Sn 5p": 0.38}}, "ground_state": {"method": "r²SCAN", "program": "our DFT code", "energy_above_hull_meV_per_atom": 64, "magnetic_order": "none"}, "notes_on_the_results": {"notes": ["Within 1.5 eV of the Fermi level the density of states, per eV and atom and averaged over about 0.1 eV, is highest (1.09) at −1.00 eV. It stays above half of that from −2.88 to −0.28 eV, which reaches beyond those 1.5 eV. Within 1.5 eV of the Fermi level it is lowest (0.40) at −0.10 eV."]}, "run_times": {"this_property": ["Our DFT code, r²SCAN single point with density of states, 2 runs (14 atoms, 8×8×8 k-mesh, 15×15×15 k-mesh for the density of states): 4.1 to 4.3 min each on 16 vCPUs (AMD EPYC).", "Of these, the runs added for the analysis of the shells (methods run: r²SCAN) used 69 vCPU-minutes.", "Of these, the runs added for the analysis of the Fermi level (methods run: r²SCAN) used 66 vCPU-minutes.", "A calculation may also rest on runs that weren't added for it."]}}